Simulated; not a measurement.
{"formula": "MgSe", "space_group": "P6_3/mmc", "property": "large polarons", "method": {"name": "r²SCAN, by Fröhlich's model and Feynman's solution of it, from the band masses, the Born charges and the vibrations at Γ", "program": "dft", "known_error": "In our tests on six simple semiconductors and halides, the electrons' coupling lay within 20% of the value that follows from measurements in five (listed by Devreese, arXiv:cond-mat/0004497) and was half of it in CuCl (whose measured phonon we took from memory), and holes, edges of d or f bands and compounds of Pb, Bi or Po weren't tested."}, "notes": ["Spin–orbit coupling is left out. Where an edge is made of the levels of Se, other than s levels, it can change that carrier's mass severalfold, and the other values change with the mass.", "Masses are in electron masses, at the polar phonons' energy from each band edge, and α is the Fröhlich coupling. The model leaves out short-range forces, which can trap a carrier whatever its α.", "The remaining notes are on the crystal's structure and ground state.", "The gap in r²SCAN is typically 20 to 30% too narrow, by our tests."], "caution": "The crystal's structure or ground state is in some doubt; see the notes after the results.", "structure": {"cell": {"a": 3.846, "c": 6.416}, "sites": [["Mg", "2a", 0, 0, 0], ["Se", "2c", "1/3", "2/3", 0.25]], "relaxed_in": "r²SCAN", "starting_structure": "a calculated one from the Alexandria database"}, "values": {"electron_frohlich_coupling": 1.18, "electron_polaron_binding_meV": 48, "electron_polaron_mass_m_e": 0.46, "hole_frohlich_coupling": 2.27, "hole_polaron_binding_meV": 93, "hole_polaron_mass_m_e": 3.2, "mean_longitudinal_polar_phonon_meV": 40}, "ground_state": {"method": "r²SCAN", "program": "dft", "energy_above_hull_meV_per_atom": 24, "magnetic_order": "none"}, "notes_on_the_results": {"notes": ["ε∞ is 5.82 and ε₀ is 14.8, and 1/ε∞ − 1/ε₀, as a mean over directions, is 0.104. The longitudinal polar modes that screen most lie at about 40 meV.", "Electrons, at K: the conductivity mass is 0.37, and α uses ⟨√m⟩² = 0.38. Summed over the polar modes, α is 1.18, and with a mean phonon of 40 meV the length √(ħ/2mω) is 16.0 Å. The polaron is bound by 47.6 meV, and its mass is 0.46. Another valley at Γ, 0.12 eV further from the gap, is left out.", "Holes, at Γ: the conductivity mass is 1.9, and α uses ⟨√m⟩² = 1.4, over 2 bands. Summed over the polar modes, α is 2.27, and with a mean phonon of 40 meV the length √(ħ/2mω) is 8.4 Å. The polaron is bound by 92.7 meV, and its mass is 3.2. With the band's anisotropy, the coupling is taken to add to the polaron's mass as α = 2.66 would in a round band. The bands' mixing, which is left out, would make the polaron heavier. By direction and band, the masses run from about 0.17 to 3.5 or more, so one mass stands for them only roughly.", "The remaining notes are on the crystal's structure and ground state.", "The crystal lies 24 meV per atom above another structure of this formula, one from the Materials Project in space group P6_3mc.", "Another structure of this formula, a measured one (COD 9008673) in space group Fm-3m, lies 12 meV per atom below the crystal."]}, "run_times": {"this_property": ["r²SCAN DFPT Γ-point phonons, permittivity and Born charges with their ground state (4 atoms, 144 k-points, 320-point k-mesh for the density and further k-points of its own for the field's response): 29 s on 4 vCPUs (Intel Xeon).", "r²SCAN single point with band energies, 5 runs (4 atoms, 144 k-points): from 3 s (bands at 1 k-point) to 5 s (bands at 57 k-points) on 4 vCPUs (Intel Xeon), summing to 20 s.", "Together these used 3.3 vCPU-minutes."]}}